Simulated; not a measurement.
{"formula": "Ba4AgAuO6", "space_group": "Cmcm", "property": "Seebeck coefficient against doping and temperature", "of": {"carriers": "holes"}, "method": {"name": "Boltzmann equation at a constant relaxation time, on r²SCAN's bands with spin–orbit coupling", "program": "The DFT code and BoltzTraP2 26.3.1", "known_error": "In our only tests with gaps over 1 eV in r²SCAN, on three oxides and TiCoSb, whose gaps reach 2.2 eV, it fell short of all 14 measured coefficients, typically by a third. Our checks add no k-points between the lines that a note describes, so a value can occasionally be off by several times what they show, above all where many bands cross near an edge, as in a supercell."}, "notes": ["Each mass is that of one parabolic band with as many holes and the same conductivity or Seebeck coefficient.", "The values without an axis are for grains of all orientations side by side.", "While one sign of carrier conducts, the coefficient depends on how the relaxation time changes with energy, and not on its length. The second set of values has scattering in proportion to the density of states, which in doped crystals missed measurements by more, nearly always falling short, and sometimes had the wrong sign.", "The highest power factor is sought among the dopings of 10¹⁷ to 10²¹ per cm³ that give the coefficient the carriers' own sign, and leave the Fermi level within 0.5 eV of the gap.", "Doping only moves the Fermi level in the static crystal's bands, which is crude at 10²¹ per cm³. Phonon drag and polarons are left out, and whether the crystal can be so doped or so heated isn't calculated.", "The remaining notes are on the crystal's structure and ground state.", "r²SCAN puts Cu's and Ag's filled d levels too high, so such a compound's gap is typically 0.8 to 1.5 eV too narrow, and can close."], "values": {"net_doping_per_cm3": [1e+18, 1e+19, 1e+20, 1e+21], "seebeck_coefficient_microvolt_per_K": {"300 K": [554, 357, 173, 52], "600 K": [650, 452, 259, 96], "900 K": [708, 509, 314, 134]}, "seebeck_coefficient_with_scattering_by_density_of_states_microvolt_per_K": {"300 K": [499, 302, 120, 0], "600 K": [584, 386, 193, 28], "900 K": [640, 441, 245, 63]}, "seebeck_coefficient_by_axis_microvolt_per_K": {"a": {"300 K": [559, 362, 178, 50], "600 K": [653, 455, 261, 90], "900 K": [703, 505, 308, 123]}, "b": {"300 K": [549, 352, 167, 36], "600 K": [637, 439, 245, 79], "900 K": [695, 497, 301, 126]}, "c": {"300 K": [557, 360, 177, 67], "600 K": [662, 465, 272, null], "900 K": [720, 522, 326, 145]}}, "conductivity_over_relaxation_time_1e18_per_ohm_m_s": {"300 K": [0.027, 0.27, 2.6, 18], "600 K": [0.021, 0.21, 2.1, 15], "900 K": [0.016, 0.16, 1.5, 12]}, "conductivity_over_relaxation_time_by_axis_1e18_per_ohm_m_s": {"a": {"300 K": [0.015, 0.15, 1.5, 11], "600 K": [0.012, 0.12, 1.2, 8.6], "900 K": [0.009, 0.089, 0.87, 6.6]}, "b": {"300 K": [0.036, 0.36, 3.4, 20], "600 K": [0.026, 0.26, 2.5, 16], "900 K": [0.018, 0.18, 1.7, 12]}, "c": {"300 K": [0.031, 0.31, 3.0, 23], "600 K": [0.026, 0.26, 2.5, 20], "900 K": [0.02, 0.2, 2.0, 16]}}, "fermi_level_below_the_valence_band_top_eV": {"300 K": [-0.1, -0.04, 0.03, 0.17], "600 K": [-0.27, -0.15, -0.02, 0.15], "900 K": [-0.47, -0.29, -0.11, 0.11]}, "conductivity_mass_in_electron_masses": {"300 K": [1.0, 1.0, 1.1, 1.6], "600 K": [1.3, 1.3, 1.4, 1.9], "900 K": [1.8, 1.8, 1.9, 2.4]}, "seebeck_mass_in_electron_masses": {"300 K": [1.6, 1.6, 1.6, 1.8], "600 K": [1.7, 1.7, 1.7, 1.7], "900 K": [1.8, 1.8, 1.8, 1.7]}, "highest_power_factor_over_relaxation_time_1e10_W_per_m_K2_s": {"300 K": 8.0, "600 K": 17, "900 K": 23}, "doping_at_that_power_factor_per_cm3": {"300 K": 2e+20, "600 K": 4e+20, "900 K": 5e+20}, "seebeck_coefficient_at_that_power_factor_microvolt_per_K": {"300 K": 139, "600 K": 162, "900 K": 178}, "gap_of_these_bands_eV": 2.23}, "structure": {"cell": {"a": 13.258, "b": 5.807, "c": 11.431}, "sites": [["Ag", "4c", 0, 0.4052, 0.25], ["Ba", "8e", 0.3536, 0, 0], ["Ba", "8g", 0.1457, 0.9338, 0.25], ["Au", "4a", 0, 0, 0], ["O", "8e", 0.1538, 0, 0], ["O", "8f", 0, 0.27, 0.6089], ["O", "8g", 0.1598, 0.4022, 0.25]], "relaxed_in": "r²SCAN", "starting_structure": "a measured one from the Crystallography Open Database"}, "ground_state": {"method": "r²SCAN", "program": "dft", "energy_above_hull_meV_per_atom": 0, "magnetic_order": "none"}, "notes_on_the_results": {"notes": ["The bands have a gap of 2.23 eV, against a gap of 2.22 eV without spin–orbit coupling.", "Within 0.3 eV of their top, the valence bands have maxima at a point near k = (0.01, 0.24, 0) (2 valleys) and at Γ (one valley, 0.27 eV lower). Here k is in the reciprocal axes of the conventional cell. Valleys with a barrier of under 15 meV between them count as one. Where two bands cross, the interpolation can make the crossing look like a valley.", "The sums count the calculated bands' states within 1.2 eV of the band edges, with BoltzTraP2's limit on the Fermi function's argument (fd._FD_XMAX) set to 60. For the second set, our script finds the mean squared velocity at each energy in bins of 0.005 meV, on up to eight randomly shifted k-meshes.", "BoltzTraP2 interpolated the bands from 437 k-points that symmetry leaves distinct, and misses further points near the edges by about 1 meV. The crystal's lattice planes lie up to 11.4 Å apart, so each k-point near a band edge was put on a line of 12 across the zone, at right angles to those planes. As a check, the sums were repeated with lines of half as many, and with a Fourier series that is smoother from one line to the next, each time with other random shifts. That changes the given tables of Seebeck coefficients and conductivities by 5% or less, with a coefficient's size taken as at least 86 μV/K and at most 500. Any that it changes by over 5%, or doesn't give, is null, as is an axis's coefficient wherever its conductivity is. So is any mass or power factor that rests on one, or itself changes by over 10%, or whose best doping isn't settled."]}, "run_times": {"this_property": ["r²SCAN+SOC single point with band energies, 3 runs (24 atoms, 24 k-points): from 34 s (bands at 27 k-points) to 2.8 min (bands at 126 k-points) on 16 vCPUs (AMD EPYC), summing to 4.0 min.", "r²SCAN+SOC single point with band energies, 2 runs (24 atoms, 24 k-points, bands at 151 k-points): 2.1 to 4.6 min each on 16 vCPUs (Intel Xeon).", "BoltzTraP2, band interpolation and Boltzmann transport, 3 runs (24 atoms, 21 bands): from 19 s to 26 s (both of those: 437 irreducible k-points) on 4 vCPUs (AMD EPYC), summing to 65 s.", "BoltzTraP2, band interpolation and search for valleys (24 atoms, 21 bands, 141 irreducible k-points): 4 s on 4 vCPUs (AMD EPYC).", "Together these used 2.9 vCPU-hours."]}}